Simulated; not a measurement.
{"formula": "BaAl3Ge2", "space_group": "C2/m", "property": "electric field gradients and quadrupole couplings", "method": {"name": "r²SCAN", "program": "dft", "known_error": "In our tests on 74 crystals, 83 quadrupole couplings of various elements lay typically 10% from the measured ones, and within 25% four times in five, though small ones can be far off."}, "notes": ["The gradients are for atoms at rest. Vzz is the tensor's principal value of largest size. A coupling is the size of eQVzz/h, for the isotope's tabulated quadrupole moment Q (Stone, IAEA, INDC(NDS)-0833, 2021). A site's number counts its element's sites in the structure's order."], "caution": "Some of these results are doubtful; see the notes after them.", "structure": {"cell": {"a": 16.103, "b": 4.265, "c": 9.611, "beta": 121.38}, "sites": [["Ba", "4i", 0.1431, 0, 0.0509], ["Al", "4i", 0.0882, 0, 0.3994], ["Al", "4i", 0.2822, 0, 0.5955], ["Al", "4i", 0.4314, 0, 0.3485], ["Ge", "4i", 0.1697, 0, 0.7147], ["Ge", "4i", 0.4645, 0, 0.788]], "relaxed_in": "r²SCAN", "starting_structure": "a calculated one from the Alexandria database"}, "values": {"sites": {"Ba": {"Vzz_1e21_V_per_m2": -3.11, "asymmetry": 0.42, "isotope": "137Ba", "quadrupole_coupling_size_MHz": 17.8, "highest_NQR_line_MHz": 9.14}, "Al1": {"Vzz_1e21_V_per_m2": 1.93, "asymmetry": 0.55, "Vzz_axis": "along a", "isotope": "27Al", "quadrupole_coupling_size_MHz": 6.85, "highest_NQR_line_MHz": 1.95}, "Al2": {"Vzz_1e21_V_per_m2": 1.1, "asymmetry": 0.79, "Vzz_axis": "towards a neighbouring Ge", "isotope": "27Al", "quadrupole_coupling_size_MHz": 3.91, "highest_NQR_line_MHz": 1.07}, "Al3": {"Vzz_1e21_V_per_m2": -1.86, "asymmetry": 0.9, "Vzz_axis": "at 65° to its shortest bond (to Ge)", "isotope": "27Al", "quadrupole_coupling_size_MHz": 6.61, "highest_NQR_line_MHz": 1.78}, "Ge1": {"Vzz_1e21_V_per_m2": -2.51, "asymmetry": 0.75, "isotope": "73Ge", "quadrupole_coupling_size_MHz": 11.9, "highest_NQR_line_MHz": 1.89}, "Ge2": {"Vzz_1e21_V_per_m2": -2.74, "asymmetry": 0.38, "isotope": "73Ge", "quadrupole_coupling_size_MHz": 13.0, "highest_NQR_line_MHz": 2.14}}}, "ground_state": {"method": "r²SCAN", "program": "dft", "energy_above_hull_meV_per_atom": 101, "magnetic_order": "none"}, "notes_on_the_results": {"notes": ["By Löwdin's projections, Al1's p orbital along the axis of Vzz holds 0.56 electrons, and the two across it 0.61 each on average; Al2's p orbital along the axis of Vzz holds 0.64 electrons, and the two across it 0.72 each on average; Al3's p orbital along the axis of Vzz holds 0.76 electrons, and the two across it 0.61 each on average. These counts move charge from anions to cations, so they compare only between sites with like neighbours, and to about 0.03 electron. In our tests an imbalance of under 0.2 electron followed the gradient poorly.", "At Ba, Ge1 and Ge2, a coarser mesh of k-points may change the gradient by up to a quarter, or by 0.04 × 10²¹ V/m² where it is small.", "Where the asymmetry is near 1, Vzz's sign and axis say little."]}, "run_times": {"this_property": ["r²SCAN single point with electric field gradients, 2 runs (12 atoms): 8 s (324 k-points) and 14 s (756 k-points) on 16 vCPUs (AMD EPYC).", "r²SCAN single point (12 atoms, 324 k-points): 13 s on 16 vCPUs (AMD EPYC).", "Together these used 9.3 vCPU-minutes."]}}